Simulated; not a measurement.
{"formula": "Sc2Si2O7", "space_group": "C2/m", "property": "vacancy", "of": {"defect": "Sc vacancy", "charge": 0}, "method": {"name": "r²SCAN supercell, relaxed in a fixed cell", "program": "dft", "known_error": "In 25 pure metals the vacancy's energy was 0.3 eV from the measured one on average and up to 1.1 eV off, and five vacancies other than O's in compounds with a gap were 0.2 to 1.1 eV too low; no alloy or metallic compound was checked, and of magnetic compounds only two oxides, whose O vacancies were 0.3 and 0.9 eV too high."}, "notes": ["Those differ slightly, which adds to the error of any difference between the runs, and can by itself fail a check.", "It is in a supercell of 88 atoms that repeats every 10.2 Å.", "In the compound the chemical potential of Sc is at most its element's, and wherever it is lower, the vacancy costs less by as much.", "Only the neutral defect was calculated, though in a crystal with a gap a charged one may cost less.", "The remaining notes are on the crystal's structure and ground state.", "The gap in r²SCAN is typically 20 to 30% too narrow, by our tests."], "caution": "Some of these results are doubtful; see the notes after them.", "values": {"formation_energy_with_its_atom_put_in_its_element_eV": 15.26, "the_same_with_no_atom_moved_eV": 16.75, "element_as": "hcp Sc (space group P6_3/mmc, ferromagnetic in r²SCAN, unlike the real metal; the moments lower that metal by about 40 meV per Sc atom)", "change_of_net_moment_muB": 3.0}, "structure": {"cell": {"a": 6.514, "b": 8.5, "c": 4.688, "beta": 102.81}, "sites": [["Sc", "4g", 0, 0.3097, 0], ["Si", "4i", 0.2239, 0, 0.408], ["O", "2c", 0, 0, 0.5], ["O", "4i", 0.3939, 0, 0.7204], ["O", "8j", 0.2359, 0.1575, 0.2131]], "relaxed_in": "r²SCAN", "starting_structure": "a measured one from the Crystallography Open Database"}, "ground_state": {"method": "r²SCAN", "program": "dft", "energy_above_hull_meV_per_atom": 0, "magnetic_order": "none"}, "notes_on_the_results": {"notes": ["Relaxing moves the nearest atoms: 6 O by 0.09 to 0.59 Å outwards. The distances that shorten by 0.4 Å or more, to under 3.6 Å, are 2 O–Sc from 3.53 to 2.78 Å, 3 O–O from 2.72 to 2.29 Å, 2 O–Si from 3.82 to 3.37 Å, 2 O–Si from 4.03 to 3.54 Å, 2 O–O from 3.49 to 2.95 Å, 1 O–O from 3.61 to 3.16 Å and 2 more, which may include new bonds. Further out, 2 O move by 0.6 Å.", "The crystal's gap in r²SCAN is 4.95 eV, and the vacancy leaves 2.0 electrons in it, about 0.4 eV above the valence band, and 3.0 empty states in it, about 1.2 eV above the valence band.", "Many real oxides, nitrides and halides trap a hole on one or two anions beside a cation's vacancy, and a functional without exact exchange tends to spread it. So such a vacancy's empty levels may lie much deeper in the gap, and nothing here shows that it is a shallow acceptor.", "A learned potential (PET-OMat) gave DFT its first guess. It also pushed the atoms around this vacancy to look for other minima, and the lowest that it reached in that way led DFT to a higher form. Four further starting structures for DFT had a new bond between two of the vacancy's anions. One of those gave the lowest form, though those anions moved apart again. Also relaxed: the same site from its first guess, 0.13 eV higher (its largest move is O's 0.63 Å, its shortest new contact is O–O at 2.28 Å and its highest filled level lies about 0.5 eV above the valence band); the same site from a pushed guess, 0.37 eV higher (its largest move is O's 1.16 Å and its shortest new contact is O–O at 1.47 Å); the same site from a starting structure with bonded anions, 1.20 eV higher (its largest move is O's 1.18 Å, its shortest new contact is O–O at 1.50 Å and its highest filled level lies about 0.4 eV above the valence band)."]}, "run_times": {"this_property": ["The learned potential PET-OMat, relaxations of a supercell with a vacancy (87 atoms, 1 defect position): 1.8 min on 16 vCPUs (AMD EPYC).", "r²SCAN relaxation in a fixed cell, 15 runs (9 k-points): from 40 s (87 atoms, 7 steps) to 3.4 min (87 atoms, spin-polarised, 15 steps) on 16 vCPUs (AMD EPYC), summing to 26 min.", "r²SCAN single point, 20 runs (87 atoms, spin-polarised): from 35 s (9 k-points) to 1.9 min (16 k-points) on 16 vCPUs (AMD EPYC), summing to 20 min.", "r²SCAN single point, 2 runs (11 atoms): 7 s (72 k-points) and 7 s (128 k-points) on 4 vCPUs (AMD EPYC).", "r²SCAN single point, 8 runs (87 atoms, 9 k-points, spin-polarised): 2.0 to 4.2 min each on 16 vCPUs (AMD EPYC), summing to 21 min.", "Together these used 18 vCPU-hours.", "Its runs, timed or not, include those on the perfect crystal, but not any shared ones behind its element's energy."]}}